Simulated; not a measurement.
{"formula": "HfZrO4", "space_group": "P2_1", "property": "electric field gradients and quadrupole couplings", "method": {"name": "r²SCAN", "program": "dft", "known_error": "In our tests on 74 crystals, 83 quadrupole couplings of various elements lay typically 10% from the measured ones, and within 25% four times in five, though small ones can be far off."}, "notes": ["The gradients are for atoms at rest. Vzz is the tensor's principal value of largest size. A coupling is the size of eQVzz/h, for the isotope's tabulated quadrupole moment Q (Stone, IAEA, INDC(NDS)-0833, 2021). A site's number counts its element's sites in the structure's order.", "Spin–orbit coupling is left out, which can move the gradients at and beside Hf. In our tests it moved some heavy elements' by next to nothing, and Bi's in Bi₂Se₃ by over half.", "The remaining notes are on the crystal's structure and ground state.", "The gap in r²SCAN is typically 20 to 30% too narrow, by our tests."], "caution": "Some of these results are doubtful; see the notes after them.", "structure": {"cell": {"a": 5.051, "b": 5.078, "c": 5.267, "beta": 90.03}, "sites": [["Hf", "2a", 0.2324, 0, 0.032], ["Zr", "2a", 0.2341, 0.5011, 0.4687], ["O", "2a", 0.0367, 0.2498, 0.7327], ["O", "2a", 0.0386, 0.7501, 0.7709], ["O", "2a", 0.428, 0.1387, 0.3662], ["O", "2a", 0.4338, 0.6433, 0.133]], "relaxed_in": "r²SCAN", "starting_structure": "an ordered model of a disordered alloy, made by putting other elements into a structure from the Materials Project or the Crystallography Open Database and relaxing it with the learned potential PET-OMat"}, "values": {"sites": {"Hf": {"Vzz_1e21_V_per_m2": 10.6, "asymmetry": 0.99, "isotope": "177Hf", "quadrupole_coupling_size_MHz": 864, "highest_NQR_line_MHz": 166}, "Zr": {"Vzz_1e21_V_per_m2": 4.1, "asymmetry": 0.95, "isotope": "91Zr", "quadrupole_coupling_size_MHz": 17.4, "highest_NQR_line_MHz": 4.65}, "O1": {"Vzz_1e21_V_per_m2": 2.23, "asymmetry": 0.17, "Vzz_axis": "at 76° to its shortest bond (to Zr)", "isotope": "17O", "quadrupole_coupling_size_MHz": 1.38, "highest_NQR_line_MHz": 0.413}, "O2": {"Vzz_1e21_V_per_m2": 2.2, "asymmetry": 0.24, "Vzz_axis": "at 77° to its shortest bond (to Hf)", "isotope": "17O", "quadrupole_coupling_size_MHz": 1.36, "highest_NQR_line_MHz": 0.405}, "O3": {"Vzz_1e21_V_per_m2": -2.6, "asymmetry": 0.6, "Vzz_axis": "at 78° to its shortest bond (to Zr)", "isotope": "17O", "quadrupole_coupling_size_MHz": 1.61, "highest_NQR_line_MHz": 0.455}, "O4": {"Vzz_1e21_V_per_m2": -2.9, "asymmetry": 0.61, "Vzz_axis": "at 82° to its shortest bond (to Hf)", "isotope": "17O", "quadrupole_coupling_size_MHz": 1.79, "highest_NQR_line_MHz": 0.506}}}, "ground_state": {"method": "r²SCAN", "program": "dft", "energy_above_hull_meV_per_atom": 19, "magnetic_order": "none"}, "notes_on_the_results": {"notes": ["By Löwdin's projections, O1's p orbital along the axis of Vzz holds 1.65 electrons, and the two across it 1.68 each on average; O3's p orbital along the axis of Vzz holds 1.72 electrons, and the two across it 1.64 each on average; O4's p orbital along the axis of Vzz holds 1.72 electrons, and the two across it 1.64 each on average. These counts move charge from anions to cations, so they compare only between sites with like neighbours, and to about 0.03 electron. In our tests an imbalance of under 0.2 electron followed the gradient poorly.", "Where the asymmetry is near 1, Vzz's sign and axis say little."]}, "run_times": {"this_property": ["r²SCAN single point with electric field gradients (12 atoms, 280 k-points): 30 s on 4 vCPUs (AMD EPYC).", "r²SCAN single point (12 atoms, 280 k-points): 22 s on 4 vCPUs (AMD EPYC).", "Together these used 3.5 vCPU-minutes."]}}